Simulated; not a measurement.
{"step": "SiClI* → SiCl* + I*", "face": "PtSi(011)", "about": "Part of a network of reactions for the thermal atomic layer deposition of PtSi on itself. The slab was cut from the crystal at rev-vdW-DF2's lattice (a = 5.657, b = 3.626, c = 5.967 Å), and is 8.2 Å thick, with its lowest 50% of atoms held and Si outermost. In rev-vdW-DF2 it had the lowest surface energy of 37 endings of 9 low-index faces that aren't polar, each in its smallest cell, at chemical potentials midway between those of the film's equilibria with its two neighbouring solids. In rev-vdW-DF2's tests of this slab with Cl, CO and an adatom, a finer k-mesh than the energies' moved an energy of adsorption by up to 0.02 eV (1.4%), and more held layers by 0.11 eV (9.7%), where the percentages are of those energies' mean size.", "method": "Plane-wave PAW DFT in our DFT code. rev-vdW-DF2 made the structures and vibrations, from starts that learned potentials proposed, and r²SCAN+rVV10, optB88-vdW and RPBE are single points on those structures. optB88-vdW is close kin to rev-vdW-DF2, so their agreement shows little, and RPBE has no dispersion, so it binds large fragments too weakly. A star marks what is adsorbed. Each fragment is alone in its cell on a clean face, where a film that grows is crowded and rough. Energies are electronic, with no zero-point energy unless they say so. The slab is Pt48Si48, with its lowest 48 atoms held, in a cell of 1.58 nm² by 25 Å, with a dipole correction. Its k-mesh is 2×2 shifted for structures and 2×2 shifted for energies, which are extrapolated from a Gaussian smearing of 0.2 eV. Each energy had a search for lower electronic states. rev-vdW-DF2's also tested for a magnet, and the other methods have spin only where it found one. Wavenumbers are with the slab held still, so by the reduced mass the stretch of a bond to one of its atoms is too low, by up to about half where that atom is much the lighter. Reactants and products are each at their lowest found, and apart, from runs that aren't among those timed here. Atoms count as bonded within 1.22 times the sum of their covalent radii plus 0.1 Å, and hollows of different stacking aren't told apart.", "search": "The learned potential PET-MAD began 18 scans and 40 guesses with the bonds half made, and refined the lowest, which it also tried at 24 other places. Another learned potential climbed from 32 copies of the lowest tops. DFT tried 4 of the lowest paths, and a lower one may exist. Moves between sites and conformers are taken to be faster than the step. One calculator jumped between all these structures, which is the likely cause of any warning on its trajectory's energy.", "known_errors": ["Against 15 barriers of small molecules on Ru, Rh, Ir and NiAl, derived from measurements (three are those of functionals that match molecular beams, one of them RPBE), the mean absolute error was 0.41 eV (46% of the mean size) in rev-vdW-DF2, 0.50 (55%) in r²SCAN+rVV10, 0.35 (39%) in optB88-vdW and 0.16 (18%) in RPBE. On average rev-vdW-DF2 put the 7 from the gas 0.56 eV (77%) too low, the 5 splittings on the surface 0.29 eV (31%) too low and the 3 recombinations 0.28 eV (22%) too high. In rev-vdW-DF2, 29 differences between them of over 0.2 eV (0.87 on average) were 58% off, and 86% had the right sign. So rev-vdW-DF2 missed our pass mark (0.2 eV and 25%, with differences under 50% off and 85% right in sign). RPBE met it. Trends between faces are barely tested. No measured case had a halogen, a precursor or a large ligand, or was on Mo or a silicide.", "A random 162 steps were searched again on PET-MAD alone, about three times as hard and from another seed. In rev-vdW-DF2 its top was over 0.1 eV lower (about 14% of a typical barrier) in 24, and that much higher in 11. Only 10 of the lower ones were converged saddles that lead to the products, and those were at most 0.5 eV lower.", "As a test of the program alone, VASP made r²SCAN+rVV10 single points on the same structures for 1099 steps of smaller fragments without spin. Its barriers differed from our DFT code's by a mean 0.004 eV (0.6% of their mean size), and by at most 0.03."], "outcome": "The top is a saddle that was converged on DFT's forces, with a negative curvature along its mode. DFT relaxations from its two sides gave the structures before and after it. Those could stop at 0.05 eV/Å, so either may be a shelf and no true minimum.", "top_above_the_reactants_eV": {"rev-vdW-DF2": 0.06, "r²SCAN+rVV10": 0.05, "optB88-vdW": 0.09, "RPBE": 0.03, "range": "0.06 eV, of values near zero (0.04 eV without RPBE)"}, "reaction_energy_eV": {"rev-vdW-DF2": -0.49, "r²SCAN+rVV10": -0.63, "optB88-vdW": -0.45, "RPBE": -0.57, "range": "0.18 eV, 34% of their mean size (0.18 eV without RPBE)", "signs": "agree"}, "rates": {"about": "By transition-state theory, at kT/h over the highest in free energy of the top and the two sides, with no tunnelling, diffusion or count of equivalent paths. Where two fragments meet, a constant is per site, and is to be multiplied by both coverages. The adsorbate's atoms vibrate harmonically on a rigid slab, with imaginary modes and those under 50 cm⁻¹ raised to that, which understates the entropy of what is loosely bound.", "°C": [200, 300, 400], "forward": {"rev-vdW-DF2_zero_point_change_to_the_top_eV": -0.01, "rev-vdW-DF2_prefactor_over_the_top_at_300_°C_per_s": "2.8e+12", "log10_rate_constant_per_s": {"rev-vdW-DF2": [11.9, 12.0, 12.1], "r²SCAN+rVV10": [12.0, 12.1, 12.2], "optB88-vdW": [11.5, 11.7, 11.8], "RPBE": [12.3, 12.3, 12.4], "range": [0.8, 0.6, 0.6], "range_without_RPBE": [0.5, 0.4, 0.4]}}, "backward": {"rev-vdW-DF2_zero_point_change_to_the_top_eV": -0.01, "rev-vdW-DF2_prefactor_over_the_top_at_300_°C_per_s": "2.3e+12", "log10_rate_constant_per_s": {"rev-vdW-DF2": [6.6, 7.6, 8.4], "r²SCAN+rVV10": [5.3, 6.5, 7.4], "optB88-vdW": [6.7, 7.7, 8.4], "RPBE": [6.2, 7.3, 8.0], "range": [1.4, 1.2, 1.0], "range_without_RPBE": [1.4, 1.2, 1.0]}}}, "in_rev-vdW-DF2": {"apart": {"SiClI*": "Si to 2 Pt and 1 Si", "I*": "I to 1 Si", "SiCl*": "Si to 2 Pt and 1 Si"}, "along_the_path": {"before": {"eV_against_the_top_on_the_structures_mesh": -0.04, "parting_Si2–I3_Å": 2.52, "bonded": "Si to 2 Pt and 1 Si"}, "top": {"eV_against_the_top_on_the_structures_mesh": 0.0, "parting_Si2–I3_Å": 2.96, "bonded": "Si to 2 Pt and 1 Si; I to 1 Si"}, "after": {"eV_against_the_top_on_the_structures_mesh": -0.54, "parting_Si2–I3_Å": 4.53, "bonded": "Si to 2 Pt and 1 Si; I to 1 Si"}}, "at_the_top": {"bonds_to_the_slab_Å": {"Si2–Si(s)": [2.41], "Si2–Pt(s)": [2.44, 2.84], "I3–Si(s)": [2.67]}, "own_bonds_Å": {"Cl1–Si2": 2.1, "Si2–I3": 2.96}, "bader_charge_e": 0.08, "bader_charges_e": {"Cl1": -0.72, "Si2": 1.1, "I3": -0.3}, "work_function_eV": {"clean": 5.07, "with_it": 5.07}, "d_band_centre_of_the_bonded_atoms_when_clean_eV": -3.4, "largest_move_of_a_slab_atom_Å": 0.37, "wavenumbers_cm-1": "22i 39 59 83 93 124 183 296 476", "structure_Å": "Cl1 0.00 0.00 2.90; Si2 -0.11 0.98 1.04; I3 -0.37 3.64 2.31; Pt(s) -0.38 2.47 -1.36; Pt(s) 1.62 0.46 -0.60; Si(s) -2.25 1.21 -0.04; Si(s) -1.10 4.53 -0.10"}}, "run_times": ["a search for a fragment's poses with the learned potential PET-MAD (99 atoms): 423 s on 16 vCPUs (AMD EPYC).", "a search for a step's saddles with the learned potential PET-MAD (99 atoms): 727 s on 16 vCPUs (AMD EPYC).", "rev-vdW-DF2 search for a saddle and its ends in our DFT code, with the learned potential PET-MAD choosing the steps, 2 runs (99 atoms): 469 to 2,076 s each on 16 vCPUs (AMD EPYC, Intel Xeon).", "rev-vdW-DF2 relaxation of a slab in our DFT code (96 atoms): 43 s on 16 vCPUs (AMD EPYC).", "rev-vdW-DF2 single point on a slab in our DFT code, with a search for lower electronic states, 3 runs (96 to 99 atoms): 25 to 295 s each on 16 vCPUs (AMD EPYC).", "r²SCAN+rVV10 single point on a slab in our DFT code, with a search for lower electronic states, 2 runs (96 to 99 atoms): 137 to 155 s each on 16 vCPUs (AMD EPYC).", "optB88-vdW single point on a slab in our DFT code, with a search for lower electronic states, 2 runs (96 to 99 atoms): 42 to 88 s each on 16 vCPUs (AMD EPYC, Intel Xeon).", "RPBE single point on a slab in our DFT code, with a search for lower electronic states, 2 runs (96 to 99 atoms): 25 to 91 s each on 16 vCPUs (AMD EPYC, Intel Xeon).", "searches for saddles and their ends with a learned potential, and not DFT (99 atoms): 28 s on one shared H100.", "rev-vdW-DF2 force constants of an adsorbate by finite differences in our DFT code (99 atoms): 1,036 s on 16 vCPUs (Intel Xeon)."]}